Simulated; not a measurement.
{"material": "amorphous Mg₅₇Si₄₃ oxide", "family": "silicate, aluminate and oxynitride glasses", "design": {"Al": 0, "Mg": 57, "Sr": 0, "La": 0, "Y": 0, "Sc": 0, "Ta": 0, "Ti": 0, "nitrogen": 0}, "nominal_atomic_percent": {"Mg": 23.46, "Si": 17.7, "O": 58.85}, "method": "A learned potential (a NEP fitted to r²SCAN) cooled 16 melts of about 401 atoms from 3858 K at 7 K/ps in LAMMPS. Anions were kept from pairing in the melts, and any percentage of N in the name is of the anions. The densities and neighbours are the potential's, at 300 K, over the 16 that stayed amorphous. The mean coordination counts the anions around a cation, which lie within 2.7 Å of Mg and 2.1 Å of Si. The neighbours are counted in the same way. The rest are means over small cells, which the potential quenched faster. r²SCAN in the DFT code relaxed the atoms without spin, in a cell whose volume the potential had set, and HSE06 was run on the result. A gap lies between a cell's highest filled and lowest empty levels at Γ, so tail and defect states count. The formation energy is from the elements' crystals and O₂ and N₂ molecules, with no correction. The quench is many orders of magnitude faster than any real melt's, and the glass has no hydrogen or pores, so a deposited film may be denser or lighter. This composition may crystallise or unmix when it is really melted.", "check_against_measurements": {"summary": "This method's density was compared with 56 measurements on bulk silicate, aluminate and oxynitride glasses, of which 23 were new after the potential's last refit. It was 4% low on average and 11% low at worst, in the only glass with Ta, and a change between two glasses was off by 3.7% (root mean square). Only one glass had Ti, and every one with nitrogen also had Mg, Sr, Sc, Y or La. The number density is the same quantity over the known mean mass, so it has the same errors. No deposited film was compared, and nor was any gap, formation energy or coordination number.", "properties": {"density": {"bar": "met", "least_change_taken_as_resolved": "8%"}, "number density": {"bar": "met", "least_change_taken_as_resolved": "8%"}}}, "density_g_per_cm3": {"mean": 2.7, "standard_error": 0.008}, "atoms_per_nm3": {"mean": 80.945, "standard_error": 0.237}, "mean_coordination": {"mean": 4.478, "standard_error": 0.009}, "formation_energy_ev_per_atom": {"mean": -2.924, "standard_error": 0.002}, "r2scan_gap_ev": {"mean": 4.28, "standard_error": 0.08}, "hse06_gap_ev": {"mean": 5.367, "standard_error": 0.085}, "each_glass_density_g_per_cm3": [2.658, 2.687, 2.7, 2.679, 2.713, 2.658, 2.639, 2.689, 2.75, 2.699, 2.731, 2.725, 2.709, 2.719, 2.694, 2.746], "neighbours": {"Mg": {"O": {"number": 4.838, "distance_angstrom": 2.085}}, "Si": {"O": {"number": 4.002, "distance_angstrom": 1.636}}}, "small_cells": {"asked": 6, "relaxed": 6, "with_hse06": 6, "whose_relaxation_ended_early": 0, "with_crystalline_order": 0}, "run_times": ["a learned potential's quench at 7 K/ps in LAMMPS, 4 melts to a run, 4 runs (401 atoms): 3,658 to 3,706 s each on 4 vCPUs (AMD EPYC).", "a learned potential's quench of 6 small cells in LAMMPS (80 atoms): 215 s on 4 vCPUs (AMD EPYC).", "r²SCAN relaxation, 6 runs (78 to 80 atoms): 11 to 20 s each on 16 vCPUs (AMD EPYC).", "r²SCAN single point, 6 runs (78 to 80 atoms): 5 to 7 s each on 16 vCPUs (AMD EPYC).", "HSE06 single point, 6 runs (78 to 80 atoms): 12 to 16 s each on 16 vCPUs (AMD EPYC)."]}